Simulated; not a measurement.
{"formula": "LiV5Cl12", "space_group": "C2/m", "property": "electric field gradients and quadrupole couplings", "method": {"name": "r²SCAN+U+rVV10 (U = 1 eV on V)", "program": "dft", "known_error": "In our tests on 74 crystals, none a known magnet or with a U, 83 quadrupole couplings lay typically 10% from the measured ones, but small ones can be far off, and in four salts with nearly degenerate d orbitals Fe's Mössbauer splittings were mostly 1.6 to 3 times too large."}, "notes": ["The gradients are for atoms at rest. Vzz is the tensor's principal value of largest size. A coupling is the size of eQVzz/h, for the isotope's tabulated quadrupole moment Q (Stone, IAEA, INDC(NDS)-0833, 2021). A site's number counts its element's sites in the structure's order.", "The gradients are those of the magnetic state, whose order, uneven filling of the orbitals or slight distortion can give a site a gradient or an asymmetry that the structure's symmetry forbids. Where it makes a site's atoms differ, the largest is given. An NQR line leaves out the hyperfine field of that order, which would split it.", "The remaining notes are on the crystal's structure and ground state.", "A non-collinear magnetic order, of which none was calculated, may be lower.", "r²SCAN+U+rVV10 can choose the wrong magnetic order, or give one to a crystal that really has none."], "caution": "Some of these results are doubtful; see the notes after them.", "values": {"sites": {"Li": {"Vzz_1e21_V_per_m2": 0.02}, "V1": {"Vzz_1e21_V_per_m2": -0.1, "asymmetry": 0.24, "isotope": "51V", "quadrupole_coupling_size_MHz": 0.125, "highest_NQR_line_MHz": 0.027}, "V2": {"Vzz_1e21_V_per_m2": -3.94, "asymmetry": 0.22, "isotope": "51V", "quadrupole_coupling_size_MHz": 4.95, "highest_NQR_line_MHz": 1.05}, "V3": {"Vzz_1e21_V_per_m2": 0.29, "asymmetry": 0.18, "isotope": "51V", "quadrupole_coupling_size_MHz": 0.366, "highest_NQR_line_MHz": 0.078}, "Cl1": {"Vzz_1e21_V_per_m2": -1.89, "asymmetry": 0.05, "Vzz_axis": "at 56° to its shortest bond (to V)", "isotope": "35Cl", "quadrupole_coupling_size_MHz": 3.73, "highest_NQR_line_MHz": 1.86}, "Cl2": {"Vzz_1e21_V_per_m2": -4.65, "asymmetry": 0.75, "Vzz_axis": "towards a neighbouring Li", "isotope": "35Cl", "quadrupole_coupling_size_MHz": 9.19, "highest_NQR_line_MHz": 5.01}, "Cl3": {"Vzz_1e21_V_per_m2": -1.91, "asymmetry": 0.1, "Vzz_axis": "at 57° to its shortest bond (to V)", "isotope": "35Cl", "quadrupole_coupling_size_MHz": 3.77, "highest_NQR_line_MHz": 1.89}, "Cl4": {"Vzz_1e21_V_per_m2": -6.16, "asymmetry": 0.53, "Vzz_axis": "towards a neighbouring Li", "isotope": "35Cl", "quadrupole_coupling_size_MHz": 12.2, "highest_NQR_line_MHz": 6.37}}}, "structure": {"cell": {"a": 6.171, "b": 10.734, "c": 11.778, "beta": 79.97}, "sites": [["Li", "2a", 0, 0, 0], ["V", "2d", 0, 0.5, 0.5], ["V", "4g", 0, 0.3342, 0], ["V", "4h", 0, 0.1666, 0.5], ["Cl", "4i", 0.2046, 0, 0.3799], ["Cl", "4i", 0.3852, 0, 0.8831], ["Cl", "8j", 0.2069, 0.3328, 0.3799], ["Cl", "8j", 0.1326, 0.1714, 0.117]], "relaxed_in": "r²SCAN+U+rVV10 (U = 1 eV on V)", "starting_structure": "a guess, made by putting other elements into another crystal's structure, and relaxing or resizing it with learned potentials"}, "ground_state": {"method": "r²SCAN+U+rVV10", "program": "dft", "energy_above_hull_meV_per_atom": 1, "magnetic_order": "ferrimagnetic", "kind_of_order_is_decided_in_this_method": false}, "notes_on_the_results": {"notes": ["By Löwdin's projections, Cl2's p orbital along the axis of Vzz holds 1.90 electrons, and the two across it 1.81 each on average; Cl3's p orbital along the axis of Vzz holds 1.86 electrons, and the two across it 1.82 each on average; Cl4's p orbital along the axis of Vzz holds 1.92 electrons, and the two across it 1.80 each on average. These counts move charge from anions to cations, so they compare only between sites with like neighbours, and to about 0.03 electron. In our tests an imbalance of under 0.2 electron followed the gradient poorly.", "At Li, V1, V2 and V3, a coarser mesh of k-points may change the gradient by up to a quarter, or by 0.04 × 10²¹ V/m² where it is small.", "At Li the asymmetry comes out as 0.44, and 7Li's coupling and highest NQR line as 0.015 and 0.008 MHz. Only Vzz is given as a value, and it shows only that the gradient is near zero, since in a metal so small a one may be mostly the k-mesh's noise.", "The remaining notes are on the crystal's structure and ground state.", "The magnetic order is undecided, since the lowest states are too close to rank with confidence.", "The electrons with a U may settle in several states, and this is the lowest that a search found in this cell.", "The ground state's Fermi level lies about 0.1 eV below a gap of about 2.5 eV, with 1 hole between them for every 18 atoms.", "The crystal comes out as a metal with its U, which suits insulators: a U favours moments, and an order of charges or orbitals that would open a gap can be missed."]}, "run_times": {"this_property": ["r²SCAN+U+rVV10 single point with electric field gradients, 2 runs (18 atoms, spin-polarised): 83 s (256 k-points) and 4.1 min (540 k-points) on 16 vCPUs (Intel Xeon).", "r²SCAN+U+rVV10 single point (18 atoms, 256 k-points, spin-polarised): 1.7 min on 16 vCPUs (Intel Xeon).", "Together these used 1.9 vCPU-hours."]}}